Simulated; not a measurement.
{"formula": "Li4Y3ScS8", "space_group": "R-3m", "property": "relaxed structure and formation energy", "method": {"name": "r²SCAN", "program": "dft", "known_error": "On compounds other than oxides and halides in our tests, it missed measured formation enthalpies by 0.06 eV per atom and volumes by 1.6% on average. Its competing phases and elements may have used any of our builds. Put on one zero, their energies agreed within 0.13 meV per atom in nine of ten, but about one magnetic run in fifty ended in another state."}, "notes": ["A learned potential took the relaxation's first steps, and DFT finished it. No distortion of lower symmetry was looked for, except any that an order of spins or orbitals brings, so the crystal may be unstable against one.", "The hull is built from a list of measured and predicted phases of these elements, in the same method. Most of those were relaxed by a learned potential and then loosely by DFT, which in a few left the potential's cell as it was.", "In our tests the cohesive energies of 22 transition metals missed by 0.4 eV per atom on average, and a compound carries its elements' errors in proportion.", "A label such as Li1 counts that element's sites, in the structure's order.", "Our list of phases has no other structure of this formula, so none was compared.", "The gap in r²SCAN is typically 20 to 30% too narrow, by our tests."], "caution": "Some of these results are doubtful; see the notes after them.", "values": {"formation_energy_eV_per_atom": -2.088, "energy_above_hull_meV_per_atom": 9, "cohesive_energy_eV_per_atom": 4.98, "band_gap_eV": 2.16, "density_g_per_cm3": 3.12, "volume_Å3_per_atom": 19.81, "magnetic_order": "none", "dimensions_of_bonding": 3, "is_polar": false, "nearest_neighbours_Å": {"Sc–S": 2.63, "Li–S": 2.69, "Y–S": 2.71}, "neighbours": {"Li1": "6 S at 2.78 Å [LiS₆ octahedron]", "Li2": "6 S (4 at 2.69 and 2 at 2.70 Å) [LiS₆ octahedron]", "Y": "6 S (2 at 2.71 and 4 at 2.72 Å) [YS₆ octahedron, angles 86 to 94°]", "Sc": "6 S at 2.63 Å [ScS₆ octahedron]", "S1": "3 Li at 2.70 Å and 3 Y at 2.71 Å", "S2": "1 Sc at 2.63 Å, 3 Li (2 at 2.69 and 1 at 2.78 Å) and 2 Y at 2.72 Å"}, "shortest_distances_of_other_pairs_Å": {"Li–Y": 3.8, "Li–Sc": 3.8, "Li–Li": 3.86, "Y–Y": 3.86, "Y–Sc": 3.86}, "lowest_mixture_of_other_formulas": [{"formula": "LiYS2", "space_group": "R-3m", "share_of_atoms": 0.75, "formation_energy_eV_per_atom": -2.123, "structure_is_from": "the Materials Project"}, {"formula": "LiScS2", "space_group": "R-3m", "share_of_atoms": 0.25, "formation_energy_eV_per_atom": -2.023, "structure_is_from": "the Materials Project"}], "energy_above_that_mixture_meV_per_atom": 9}, "structure": {"cell": {"a": 7.714, "c": 18.456}, "sites": [["Li", "3a", 0, 0, 0], ["Li", "9e", 0.5, 0, 0], ["Y", "9d", 0.5, 0, 0.5], ["Sc", "3b", 0, 0, 0.5], ["S", "6c", 0, 0, 0.2506], ["S", "18h", 0.161, 0.839, 0.5818]], "relaxed_in": "r²SCAN", "before_relaxation": {"source": "a calculated one from the Alexandria database", "space_group": "R-3m", "cell": {"a": 7.729, "c": 18.484}, "sites": [["Li", "3a", 0, 0, 0], ["Li", "9e", 0.5, 0, 0], ["Y", "9d", 0.5, 0, 0.5], ["Sc", "3b", 0, 0, 0.5], ["S", "6c", 0, 0, 0.251], ["S", "18h", 0.1609, 0.8391, 0.5822]]}}, "notes_on_the_results": {"notes": ["Through its 6 S, Li1 shares edges with 6 Li and 6 Y, and corners with 6 Sc. Through its 6 S, Li2 shares edges with 6 Li, 4 Y and 2 Sc, and corners with 6 Y. Through its 6 S, Y shares edges with 6 Li, 4 Y and 2 Sc, and corners with 6 Li. Through its 6 S, Sc shares edges with 6 Li and 6 Y, and corners with 6 Li.", "The formation energy is relative to bcc Li, hcp Y (ferromagnetic in r²SCAN, unlike the real metal; the moments lower that metal by about 40 meV per Y atom), hcp Sc (ferromagnetic in r²SCAN, unlike the real metal; the moments lower that metal by about 40 meV per Sc atom) and orthorhombic S₈.", "No moments survive from a start with parallel spins.", "Whether the band gap is direct is left open, since the calculated cell is nearly 4 copies of a smaller one, whose bands it folds together."]}, "run_times": {"relaxation_and_ground_state": ["The learned potential PET-MAD, first guess at the structure, which DFT may not use (16 atoms): 10 s on 4 vCPUs (Intel Xeon).", "r²SCAN single point (16 atoms, 3×3×3 k-mesh, spin-polarised): 18 s on 4 vCPUs (Intel Xeon).", "r²SCAN relaxation (16 atoms, 3×3×3 k-mesh, 6 steps): 16 s on 4 vCPUs (Intel Xeon).", "r²SCAN relaxation (16 atoms, 5×5×5 k-mesh, 2 steps): 4 s on 16 vCPUs (AMD EPYC).", "r²SCAN single point with band energies (16 atoms, 3×3×3 k-mesh, bands at 49 k-points): 4 s on 16 vCPUs (AMD EPYC).", "r²SCAN single point with band energies (16 atoms, 3×3×3 k-mesh, bands at 15 k-points): 11 s on 4 vCPUs (Intel Xeon).", "Together these used 5.8 vCPU-minutes."]}}